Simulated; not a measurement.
{"formula": "Nb5Ir7", "space_group": "Pmm2", "property": "plasma frequency and Fermi velocity", "method": {"name": "r²SCAN", "program": "The DFT code and BoltzTraP2 26.3.1", "known_error": "In our tests on 28 metals, its plasma frequencies missed the measured ones by 13% in the median and were mostly too high, most of all in the magnets Fe and FeSn, at 1.7 and 2.6 times the measured."}, "notes": ["BoltzTraP2 interpolated the bands from 3480 irreducible k-points. The sums over the Fermi surface are at 300 K, without spin–orbit coupling. The plasma frequency is Drude's, unscreened. All electrons are taken to have one mean free path λ, which isn't calculated. Correlations that make electrons heavier are left out."], "structure": {"cell": {"a": 2.826, "b": 13.703, "c": 4.829}, "sites": [["Nb", "1a", 0, 0, 0], ["Nb", "2g", 0, 0.166, 0.3789], ["Nb", "2g", 0, 0.3404, 0.7411], ["Ir", "1b", 0, 0.5, 0.0731], ["Ir", "1c", 0.5, 0, 0.5103], ["Ir", "1d", 0.5, 0.5, 0.5588], ["Ir", "2h", 0.5, 0.1701, 0.875], ["Ir", "2h", 0.5, 0.3365, 0.2263]], "relaxed_in": "r²SCAN", "starting_structure": "a calculated one from the Materials Project"}, "values": {"plasma_frequency_eV": 4.9, "rms_fermi_velocity_1e5_m_per_s": 4.0, "resistivity_times_mean_free_path_1e-16_ohm_m2": 9.34, "lowest_plasma_frequency_eV": 3.05, "highest_plasma_frequency_eV": 6.19, "resistivity_times_mean_free_path_along_best_axis_1e-16_ohm_m2": 5.85, "resistivity_times_mean_free_path_along_worst_axis_1e-16_ohm_m2": 21.9}, "ground_state": {"method": "r²SCAN", "program": "dft", "energy_above_hull_meV_per_atom": 96, "magnetic_order": "none"}, "notes_on_the_results": {"notes": ["The plasma frequency is 6.19 eV along a, 4.94 along c and 3.05 along b, with a root mean square of 4.90. On their own k-mesh, these sums have 0.89 states per eV and atom at the Fermi level.", "The resistivity times λ is 5.85 × 10⁻¹⁶ Ω m² along a, 9.56 along c and 21.9 along b, with a harmonic mean of 9.34."]}, "run_times": {"this_property": ["r²SCAN single point with band energies, 14 runs (12 atoms, 224 k-points): from 10 s (bands at 90 k-points) to 90 s (bands at 320 k-points) on 16 vCPUs, summing to 13 min.", "BoltzTraP2, band interpolation and Boltzmann transport, 4 runs (12 atoms, 18 bands): from 6 s (210 irreducible k-points) to 14 s (1,304 irreducible k-points) on 4 vCPUs (AMD EPYC), summing to 35 s.", "BoltzTraP2, band interpolation and Boltzmann transport (12 atoms, 18 bands, 3,480 irreducible k-points): 43 s on 32 vCPUs (Intel Xeon).", "Together these used 3.8 vCPU-hours."]}}